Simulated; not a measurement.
{"formula": "MgFe2O4", "space_group": "Imma", "property": "the elastic constants, and the bulk, shear and Young's moduli", "method": {"name": "small strains, starting from the crystal as relaxed in PBE", "program": "our DFT code", "run_in": "PBE", "as_run": ["Our DFT code strained the relaxed crystal, in PBE."], "by_quantity": ["elastic constant C₁₁, elastic constant C₁₂, elastic constant C₁₃, elastic constant C₃₃, elastic constant C₄₄, elastic constant C₆₆: PBE; in the model cell's axes, which needn't be the real crystal's"], "in_general": "The cell is strained slightly along each independent direction, its atoms are relaxed, and the elastic constants are read from the stresses, in the ground state's own method and magnetic order. The moduli are Hill's means for a dense polycrystal at 0 K. They say how a perfect crystal gives at first, and nothing of when it yields or breaks. Our DFT code, VASP or ABINIT gives the forces and stresses, and our own scripts fit the constants to them. Outside our DFT code they also relax the atoms, and they correct VASP's stress for its cutoff.", "caveats": ["The ground state's runs didn't search the filling of the open d or f shell, so a state of lower energy, perhaps with a gap, may have been missed.", "The real crystal is a cubic spinel that is mostly inverse, with Mg and Fe mixed on the octahedral sites. This is an ordered model of the wholly inverse one, in Imma, whose a and b axes lie at 45° to the cube's."]}, "notes": ["Our DFT code strained the relaxed crystal, in PBE."], "structure": {"cell": {"a": 5.917, "b": 5.995, "c": 8.345}, "sites": [["Mg", "4a", 0, 0, 0], ["Fe", "4c", 0.25, 0.25, 0.25], ["Fe", "4e", 0, 0.25, 0.621], ["O", "8h", 0, 0.0108, 0.2513], ["O", "8i", 0.2419, 0.25, 0.0145]], "relaxed_in": "PBE", "starting_structure": "a guess, made by putting its elements into the structure of NiFe2O4 from the Materials Project"}, "values": {"bulk_modulus_in_GPa": 157, "shear_modulus_in_GPa": 70, "Young's_modulus_in_GPa": 184}, "notes_on_the_results": {"notes": ["Elastic constants in GPa (atoms relaxed under strains of about 2%, x along a and y in the plane of a and b): C₁₁ = 248, C₁₂ = 94.1, C₁₃ = 108, C₂₂ = 267, C₂₃ = 132, C₃₃ = 228, C₄₄ = 87.3, C₅₅ = 85.1, C₆₆ = 53.1.", "A polycrystal, by Hill's mean: bulk modulus 157 GPa, shear modulus 70.5 GPa, Young's modulus 184 GPa, Poisson's ratio 0.30."]}, "run_times": {"this_calculation": ["Our DFT code, PBE relaxation in a fixed cell for the elastic constants, 7 runs (14 atoms, 12×12×12 k-mesh, spin-polarised): from 89 s (3 steps) to 9.4 min (5 steps) on 16 vCPUs, summing to 31 min."]}}